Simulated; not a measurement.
{"material": "amorphous SiO₂/largely crystalline HfO₂ with an oxide layer of 50% Na and 50% Nb", "family": "dipole layers between amorphous silica and largely crystalline hafnia", "design": {"dopant": "Na", "codopant": "Nb", "share": 50}, "added_cations_1e14_per_cm2": {"Na": 3.63, "Nb": 3.63}, "method": "Learned potentials made this structure. NEP89 quenched the two films, and PET-MAD relaxed them, and then, with every mass set to 25 u, melted the middle of the stack at 5000 K, held it at 3200 K for 4.5 ps, cooled it to 1400 K in 9 ps and then to 100 K, and relaxed it. r²SCAN at 500 eV (PAW, Γ point, dipole correction) then relaxed it for up to 12 steps, towards 0.12 eV/Å. Atoms tagged 0 stayed where the potentials put them, and those tagged 2 moved as one body. The undoped stacks' and crystalline oxides' values were calculated beforehand in the DFT code, with the same PAW files. A threshold shift is the vacuum step of a blank, which is the same stack with a layer of HfO₂, less this stack's.", "check_against_measurements": "This method missed its check: for six elements, differences between mean shifts were 0.32 V off, where 0.25 was allowed and predicting no change gives 0.44. That supports a large change's direction, and not its size. The other quantities are unchecked. No measured shift was compared for Na. No measured shift was compared for Nb.", "limits": "There is no silicon channel, gate metal or fixed charge, and the layer was put at the interface by hand. The potentials have no explicit long-range electrostatics. PET-MAD's energies favour large dipoles more than r²SCAN's do, so it probably exaggerates differences between layers. The slab's free faces can set its gap. The melt's height is fixed by an assumed volume for each oxide, which the added thickness mostly repeats.", "note": "This is one small glass. Its step scatters from glass to glass by 0.6 to 1.2 V, depending on the layer, so only the mean of many is a prediction. A state's shares are as the DFT code divides it among the atoms, and another division would give other shares.", "zero_of_the_shifts": "The blank only adds HfO₂ to HfO₂, which should shift nothing, yet its vacuum step lies 0.26 ± 0.05 V from that of the stack with no layer, for an unknown cause. So the zero of these shifts is unsure by about that much, and those from the blank were mostly more negative than the measured ones.", "threshold_shift_of_all_cells_V": {"mean": -1.181, "standard_error": 0.086, "cells": 126, "mean_from_the_stack_with_no_layer": -0.92}, "r2SCAN": {"vacuum_step_hafnia_less_silica_eV": -1.165, "slab_gap_eV": 3.686, "highest_filled_state_shares": {"O": 0.93, "Si": 0.01, "Hf": 0.03, "Nb": 0.02, "Na": 0.01}, "lowest_empty_state_shares": {"O": 0.33, "Si": 0.03, "Hf": 0.0, "Nb": 0.64, "Na": 0.0}, "threshold_shift_V": 0.431, "largest_force_left_eV_per_angstrom": 0.079, "dopants": {"Na": {"effective_coordination_number": 4.11, "oxygen_bond_angstrom": 2.386, "share_of_its_oxygens_on_Si": 0.39, "share_of_its_oxygens_on_Hf": 0.44}, "Nb": {"effective_coordination_number": 4.67, "oxygen_bond_angstrom": 1.916, "share_of_its_oxygens_on_Si": 0.4, "share_of_its_oxygens_on_Hf": 0.45}}, "Si_O_Si_bridges": 44, "oxygens_on_one_Si": 8, "O_O_bonds": 0}, "structure_from_the_learned_potentials": {"cell_angstrom": [10.5, 10.5, 29.0], "elements": "O O Si O O O O O O O Si O O O Si Si O O Si Si O O Si Si O O Si O Si Si O Si Si Si Si Si O Si Si O Si O Si O O O O O Si O O O O O O Si O O O O O O O Si O O Si O O O O O O Hf Hf Hf O O O Hf O O O O O Hf O O O Hf Hf Hf O O O Hf O O O O O Hf O O O O O O O Hf O O O O Hf O Hf O O Hf Hf O O O Hf O O O O O Hf O Hf Hf Hf Hf O Hf O O O Hf O Hf Nb Na O O Na Na Nb O O O O Na Nb O O O O Nb O O", "tags": "10100010110100101111011010000011100011111111101011110000100000100001011122112221211122111112122221211212212122121111121221112222222111121112222111111111111111111111", "positions_angstrom": [[8.459, 8.692, 10.084], [10.096, 2.97, 6.111], [0.893, 10.123, 11.362], [10.276, 7.886, 8.235], [8.275, 9.634, 7.591], [0.673, 5.413, 7.353], [8.338, 5.015, 10.363], [6.567, 9.819, 5.446], [1.254, 6.385, 9.797], [0.096, 0.996, 11.765], [7.968, 6.648, 6.46], [5.842, 6.149, 13.223], [10.433, 0.871, 7.656], [6.603, 4.826, 8.452], [7.198, 7.047, 13.758], [10.237, 1.318, 6.101], [4.165, 3.996, 13.062], [8.788, 2.151, 13.39], [9.024, 1.383, 11.976], [2.39, 5.658, 10.672], [8.426, 7.992, 5.604], [3.583, 2.213, 11.154], [5.673, 4.566, 12.764], [3.906, 7.888, 8.01], [3.689, 6.522, 11.084], [9.047, 0.356, 5.477], [1.273, 0.52, 8.487], [5.052, 3.951, 6.631], [8.095, 9.594, 5.978], [8.754, 8.41, 8.543], [5.992, 4.386, 11.18], [4.839, 7.62, 10.727], [3.127, 2.73, 9.698], [2.573, 0.771, 5.947], [4.541, 2.48, 7.082], [5.128, 10.182, 6.112], [2.37, 10.08, 11.962], [0.793, 4.123, 12.397], [8.733, 8.958, 11.661], [7.962, 7.854, 12.563], [6.763, 5.289, 10.029], [5.004, 8.694, 11.91], [3.326, 2.602, 12.701], [2.831, 4.32, 9.869], [1.76, 2.953, 12.965], [2.347, 10.496, 7.383], [0.183, 3.84, 10.924], [4.578, 6.407, 7.862], [9.292, 3.707, 10.103], [1.759, 5.412, 12.162], [6.19, 6.794, 10.311], [8.589, 2.365, 10.725], [7.896, 7.128, 8.029], [5.435, 1.147, 6.793], [3.135, 2.264, 6.286], [9.962, 4.317, 7.074], [8.203, 10.473, 11.976], [4.354, 2.448, 8.688], [2.32, 7.533, 7.772], [6.473, 6.124, 6.103], [8.878, 5.3, 6.35], [1.109, 0.936, 5.266], [4.24, 8.456, 9.474], [0.96, 6.769, 8.247], [9.624, 3.639, 8.52], [4.681, 8.892, 6.997], [5.628, 5.337, 7.254], [1.843, 1.915, 9.144], [3.78, 10.468, 5.187], [10.361, 8.934, 11.86], [3.795, 1.363, 13.588], [0.969, 10.029, 9.717], [5.81, 5.63, 21.802], [7.065, 2.128, 23.383], [8.631, 3.776, 18.372], [6.087, 2.148, 19.681], [8.533, 5.632, 21.989], [5.811, 2.129, 21.801], [5.773, 0.379, 23.758], [3.354, 7.488, 17.997], [5.771, 7.385, 23.758], [1.934, 0.42, 19.887], [9.978, 2.012, 18.075], [1.945, 7.38, 19.66], [0.518, 3.881, 23.75], [9.649, 7.38, 22.276], [4.752, 7.334, 20.158], [10.164, 5.41, 18.152], [7.188, 3.91, 19.844], [3.486, 0.451, 18.348], [8.616, 0.395, 18.462], [7.067, 9.127, 23.383], [2.174, 5.435, 18.044], [3.285, 2.131, 21.998], [5.813, 9.126, 21.8], [9.647, 3.88, 22.275], [0.519, 0.38, 23.751], [9.924, 7.22, 20.04], [8.535, 9.13, 21.99], [4.698, 3.917, 20.199], [8.744, 3.636, 16.061], [4.397, 7.383, 22.288], [9.759, 9.155, 18.27], [8.214, 7.379, 23.806], [2.959, 3.881, 23.81], [7.23, 7.554, 19.441], [5.771, 3.883, 23.758], [1.984, 3.84, 20.033], [8.212, 3.88, 23.802], [1.81, 9.129, 23.383], [9.886, 3.81, 20.08], [0.517, 7.38, 23.751], [4.665, 0.46, 20.095], [9.9, 0.426, 20.125], [6.079, 5.709, 19.621], [2.228, 2.209, 18.027], [0.809, 2.1, 19.655], [0.561, 5.624, 21.794], [8.084, 5.773, 14.274], [1.811, 5.628, 23.382], [7.066, 5.63, 23.383], [4.718, 5.527, 18.139], [4.738, 2.304, 18.204], [7.464, 2.101, 18.104], [9.648, 0.381, 22.277], [3.283, 9.133, 21.997], [2.958, 0.381, 23.812], [3.283, 5.632, 21.996], [0.558, 2.128, 21.796], [8.214, 0.379, 23.805], [4.399, 0.381, 22.289], [7.148, 9.659, 17.382], [8.908, 7.209, 18.23], [0.858, 9.178, 19.6], [6.008, 9.11, 19.749], [4.399, 3.883, 22.286], [9.759, 7.076, 16.379], [3.454, 3.858, 18.615], [7.583, 5.566, 18.005], [0.56, 9.126, 21.795], [8.531, 2.13, 21.989], [1.812, 2.13, 23.382], [2.957, 7.381, 23.811], [0.91, 5.599, 19.772], [3.994, 9.834, 13.151], [6.192, 5.959, 16.249], [3.144, 8.722, 14.154], [4.679, 9.106, 18.32], [5.44, 1.791, 15.075], [0.812, 2.541, 16.143], [0.84, 6.028, 16.522], [6.864, 7.913, 15.046], [2.212, 9.302, 18.035], [5.545, 10.034, 14.358], [7.215, 0.302, 19.891], [3.064, 6.482, 13.973], [8.504, 3.905, 14.283], [4.443, 0.239, 16.515], [2.198, 7.245, 16.304], [10.097, 4.43, 13.393], [4.715, 7.669, 16.386], [5.646, 9.268, 16.158], [6.59, 3.663, 13.781], [1.184, 4.679, 15.424]]}, "structure_after_r2SCAN": {"cell_angstrom": [10.5, 10.5, 29.0], "elements": "O O Si O O O O O O O Si O O O Si Si O O Si Si O O Si Si O O Si O Si Si O Si Si Si Si Si O Si Si O Si O Si O O O O O Si O O O O O O Si O O O O O O O Si O O Si O O O O O O Hf Hf Hf O O O Hf O O O O O Hf O O O Hf Hf Hf O O O Hf O O O O O Hf O O O O O O O Hf O O O O Hf O Hf O O Hf Hf O O O Hf O O O O O Hf O Hf Hf Hf Hf O Hf O O O Hf O Hf Nb Na O O Na Na Nb O O O O Na Nb O O O O Nb O O", "tags": "10100010110100101111011010000011100011111111101011110000100000100001011122112221211122111112122221211212212122121111121221112222222111121112222111111111111111111111", "positions_angstrom": [[8.447, 8.661, 10.078], [10.096, 2.97, 6.111], [0.924, 10.025, 11.315], [10.276, 7.886, 8.235], [8.275, 9.634, 7.591], [0.673, 5.413, 7.353], [8.299, 4.925, 10.403], [6.567, 9.819, 5.446], [1.254, 6.361, 9.791], [0.123, 0.9, 11.687], [7.968, 6.648, 6.46], [5.827, 6.027, 13.118], [10.433, 0.871, 7.656], [6.603, 4.826, 8.452], [7.192, 6.886, 13.669], [10.237, 1.318, 6.101], [4.141, 3.926, 13.045], [8.883, 2.055, 13.302], [9.058, 1.274, 11.891], [2.381, 5.624, 10.672], [8.426, 7.992, 5.604], [3.595, 2.136, 11.156], [5.646, 4.442, 12.673], [3.906, 7.888, 8.01], [3.678, 6.492, 11.074], [9.047, 0.356, 5.477], [1.273, 0.52, 8.487], [5.052, 3.951, 6.631], [8.095, 9.594, 5.978], [8.754, 8.41, 8.543], [5.898, 4.298, 11.077], [4.838, 7.58, 10.72], [3.134, 2.693, 9.714], [2.573, 0.771, 5.947], [4.541, 2.48, 7.082], [5.128, 10.182, 6.112], [2.387, 9.993, 11.94], [0.765, 4.08, 12.373], [8.762, 8.859, 11.653], [8.011, 7.719, 12.531], [6.741, 5.243, 10.026], [5.02, 8.626, 11.92], [3.301, 2.531, 12.697], [2.829, 4.278, 9.892], [1.733, 2.894, 12.905], [2.347, 10.496, 7.383], [0.162, 3.772, 10.905], [4.578, 6.407, 7.862], [9.272, 3.641, 10.095], [1.744, 5.364, 12.152], [6.192, 6.751, 10.32], [8.596, 2.256, 10.652], [7.896, 7.128, 8.029], [5.435, 1.147, 6.793], [3.135, 2.264, 6.286], [9.962, 4.317, 7.074], [8.236, 10.371, 11.982], [4.354, 2.448, 8.688], [2.32, 7.533, 7.772], [6.473, 6.124, 6.103], [8.878, 5.3, 6.35], [1.109, 0.936, 5.266], [4.251, 8.438, 9.476], [0.96, 6.769, 8.247], [9.624, 3.639, 8.52], [4.681, 8.892, 6.997], [5.628, 5.337, 7.254], [1.839, 1.9, 9.157], [3.78, 10.468, 5.187], [10.392, 8.834, 11.815], [3.767, 1.309, 13.619], [1.006, 9.966, 9.672], [5.747, 5.101, 21.572], [7.002, 1.599, 23.153], [8.521, 3.265, 18.164], [5.98, 1.635, 19.445], [8.47, 5.103, 21.758], [5.748, 1.6, 21.571], [5.71, -0.15, 23.528], [3.195, 6.954, 17.661], [5.708, 6.856, 23.528], [1.815, -0.134, 19.665], [9.856, 1.49, 17.858], [1.864, 6.87, 19.412], [0.455, 3.352, 23.52], [9.586, 6.852, 22.046], [4.698, 6.816, 19.943], [10.068, 4.897, 17.984], [7.083, 3.392, 19.62], [3.32, -0.085, 18.161], [8.494, -0.109, 18.287], [7.004, 8.598, 23.153], [2.081, 4.944, 17.82], [3.222, 1.602, 21.767], [5.75, 8.597, 21.57], [9.584, 3.352, 22.045], [0.456, -0.149, 23.52], [9.86, 6.726, 19.83], [8.472, 8.601, 21.759], [4.598, 3.386, 19.955], [8.553, 3.327, 15.955], [4.334, 6.854, 22.058], [9.596, 8.639, 18.045], [8.151, 6.85, 23.576], [2.896, 3.352, 23.58], [7.145, 7.062, 19.224], [5.708, 3.354, 23.528], [1.902, 3.323, 19.796], [8.149, 3.352, 23.572], [1.747, 8.6, 23.153], [9.807, 3.272, 19.864], [0.454, 6.851, 23.52], [4.571, -0.062, 19.846], [9.81, -0.1, 19.903], [5.977, 5.213, 19.384], [2.116, 1.67, 17.833], [0.704, 1.588, 19.429], [0.498, 5.096, 21.564], [8.004, 5.601, 14.241], [1.748, 5.099, 23.152], [7.003, 5.102, 23.153], [4.623, 5.007, 17.882], [4.639, 1.796, 17.933], [7.345, 1.586, 17.875], [9.585, -0.148, 22.047], [3.22, 8.604, 21.767], [2.896, -0.148, 23.582], [3.22, 5.103, 21.766], [0.495, 1.6, 21.565], [8.151, -0.15, 23.575], [4.336, -0.148, 22.059], [6.893, 9.222, 17.331], [8.82, 6.676, 18.04], [0.73, 8.639, 19.362], [5.903, 8.61, 19.488], [4.336, 3.354, 22.056], [9.686, 6.522, 16.199], [3.362, 3.341, 18.377], [7.477, 5.076, 17.814], [0.497, 8.597, 21.565], [8.468, 1.601, 21.759], [1.749, 1.601, 23.152], [2.894, 6.852, 23.581], [0.847, 5.088, 19.561], [4.013, 9.787, 13.147], [6.104, 5.507, 16.02], [3.167, 8.675, 14.152], [4.51, 8.556, 18.08], [5.295, 1.507, 15.371], [0.719, 1.717, 15.902], [0.712, 5.393, 16.31], [6.811, 7.748, 14.946], [2.039, 8.752, 17.756], [5.562, 9.914, 14.334], [7.124, -0.185, 19.737], [3.242, 6.466, 13.883], [8.487, 3.744, 14.19], [4.154, -0.255, 16.32], [2.105, 6.579, 15.953], [10.054, 4.46, 13.328], [4.584, 7.19, 16.084], [5.464, 8.861, 16.021], [6.614, 3.514, 13.599], [0.909, 3.868, 15.438]]}, "run_times": ["melt and quench of 2 cells with the learned potential PET-MAD, 64 runs (164 atoms): 2,143 to 8,063 s each on 4 vCPUs (AMD EPYC, Intel Xeon).", "r²SCAN relaxation, 127 runs (164 atoms): 98 to 1,112 s each on 16 vCPUs (AMD EPYC, Intel Xeon).", "HSE06 single point, 3 runs (164 atoms): 463 to 929 s each on 16 vCPUs (AMD EPYC, Intel Xeon)."]}